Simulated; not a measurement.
{"formula": "KTlTaBr6", "space_group": "P-31c", "property": "orbital make-up of the electronic states", "method": {"name": "r²SCAN+rVV10, with Löwdin's projections of the states", "program": "our DFT code", "known_error": "In our tests on 61 crystals, our DFT code and VASP agreed within 0.05 eV on a centre and 1 point on a share nine times in ten, but another choice of orbitals often changes a share by 10 to 60% of itself, and typically moves a centre by 0.1 eV, or by 0.3 for an early metal's d and 0.7 for a metal's p."}, "notes": ["Our DFT code projects the states on free atoms' orbitals, made orthogonal by Löwdin's method, and our own script averages over energy, so counts and shares are approximate.", "A shell's centre is the mean energy of the middle 80% of its filled states, over all its element's atoms, and its marks are the means around their 10% and 90% points. Its count includes its share of the bonds, so a formally empty shell has one too.", "Energies are from the valence-band top, and states are counted down to −17 eV. A shell may have gaps between its marks, so its centre is a mean and needn't be a level. Weight in a distant band can pull a mark far out, and the centre too.", "The shares of the highest filled and the lowest empty state are means over any states that are degenerate with them. Those within 0.3 eV can differ, since a flatter band nearby can outweigh that state.", "The rest of the states lies in shells that aren't named, such as most elements' outer s, or in no orbital, as between the atoms. Most metals' empty p shells aren't projected on, so their neighbours' counts and shares take in part of that weight.", "These states are calculated without spin–orbit coupling, which would split Br 4p, Ta 5d and Tl 6p.", "The remaining notes are on the crystal's structure and ground state.", "Without a U, the gap in r²SCAN+rVV10 of a compound with moments on an open d shell can be several times too narrow.", "The magnetic orders were compared without spin–orbit coupling, which is strong on Ta, and can change which is lowest.", "r²SCAN+rVV10 can choose the wrong magnetic order, or give one to a crystal that really has none."], "caution": "The crystal's structure or ground state is in some doubt; see the notes after the results.", "values": {"filled_shells": {"K 3p": {"electrons_per_atom": 6.0, "centre_eV": -14.43, "lower_mark_eV": -14.5, "upper_mark_eV": -14.4}, "Tl 6s": {"electrons_per_atom": 2.0, "centre_eV": -5.2, "lower_mark_eV": -6.5, "upper_mark_eV": -2.3}, "Tl 6p": {"electrons_per_atom": 0.8, "centre_eV": null, "lower_mark_eV": null, "upper_mark_eV": -2.9}, "Ta 5d": {"electrons_per_atom": 3.5, "centre_eV": null, "lower_mark_eV": null, "upper_mark_eV": -0.1}, "Br 4p": {"electrons_per_atom": 5.4, "centre_eV": -3.78, "lower_mark_eV": -5.4, "upper_mark_eV": -2.5}}, "shares_within_0.3_eV_of_the_valence_band_top_percent": {"Ta 5d": 69, "Br 4p": 25, "Tl 6p": 2, "Tl 6s": 1, "the rest": 3}, "shares_within_0.3_eV_of_the_conduction_band_bottom_percent": {"Ta 5d": 73, "Br 4p": 21, "Tl 6p": 2, "the rest": 3}, "shares_of_the_highest_filled_state_percent": {"Ta 5d": 65, "Br 4p": 28, "Tl 6s": 2, "the rest": 4}, "shares_of_the_lowest_empty_state_percent": {"Ta 5d": 76, "Br 4p": 16, "Tl 6p": 4, "the rest": 3}, "other_spins_edge_below_the_valence_band_top_eV": 2.17, "other_spins_edge_above_the_conduction_band_bottom_eV": 0.42, "top_and_bottom_have_opposite_spins": false}, "structure": {"cell": {"a": 7.798, "c": 12.014}, "sites": [["K", "2b", 0, 0, 0], ["Tl", "2c", "1/3", "2/3", 0.25], ["Ta", "2d", "2/3", "1/3", 0.25], ["Br", "12i", 0.0661, 0.3972, 0.6258]], "relaxed_in": "r²SCAN+rVV10", "starting_structure": "a calculated one from the Alexandria database"}, "ground_state": {"method": "r²SCAN+rVV10", "program": "our DFT code", "energy_above_hull_meV_per_atom": 77, "magnetic_order": "ferromagnetic"}, "notes_on_the_results": {"notes": ["Part of Tl 6p lies far down, among the s bands, which pull its lower mark down to −16.1 eV, and can pull its centre too, which comes out at −6.21 eV, so neither is given as a value.", "Part of Ta 5d lies far down, among the s bands, which pull its lower mark down to −10.0 eV, and can pull its centre too, which comes out at −4.11 eV, so neither is given as a value.", "The highest energy at which K 3p holds most of the states is −14.40 eV, and the next band begins 2.65 eV above that.", "The remaining notes are on the crystal's structure and ground state.", "A distortion to a lower symmetry strains the crystal by up to 0.4% and shifts atoms by up to 0.06 Å, which is averaged out in the structure that is given."]}, "run_times": {"this_property": ["Our DFT code, r²SCAN+rVV10 single point with density of states (18 atoms, 75 k-points, 405-point k-mesh for the density of states, spin-polarised): 2.4 min on 16 vCPUs (Intel Xeon)."]}}